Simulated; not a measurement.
{"formula": "YPdGa2Al4", "space_group": "P4/mmm", "property": "surface energy and work function", "of": {"face": "(1 0 2)", "termination": "Al, with Ga at 0.39 Å beneath it as cut"}, "method": {"name": "r²SCAN on a slab", "program": "dft", "known_error": "In our r²SCAN tests, work functions were 0.2 eV too low on average and up to 0.7 (37 faces of 16 crystals), and five elements' mean surface energies within 21% of measurement; compounds' are untested."}, "notes": ["The surface stress is rough: in our test on one face of a metal, it went from 0.8 to 1.9 N/m with the mesh and the thickness.", "The cut breaks 12.2 Y–Al (3.43 Å), 10.2 Al–Al (2.87 to 2.95 Å), 8.1 Y–Ga (3.18 Å), 4.1 Ga–Al (2.59 Å), 4.1 Pd–Al (2.53 Å) and 2.0 Ga–Ga (2.39 Å) bonds per nm², for the two new faces together.", "The slab is bare and stoichiometric. A learned potential (PET-OMat) chose its cut and starting positions, from which r²SCAN relaxed it. A reconstruction may have been missed, and no other thickness was tried."], "values": {"surface_energy_J_per_m2": 1.08, "work_function_eV": 4.43, "tensile_surface_stress_averaged_over_directions_N_per_m": 1.3, "outer_atoms_move_out_from_slab_middle_A": {"Al": -0.29}}, "structure": {"cell": {"a": 4.168, "c": 8.329}, "sites": [["Y", "1a", 0, 0, 0], ["Pd", "1b", 0, 0, 0.5], ["Ga", "2h", 0.5, 0.5, 0.1437], ["Al", "4i", 0, 0.5, 0.3278]], "relaxed_in": "r²SCAN", "starting_structure": "a guess, made by putting other elements into another crystal's structure, and relaxing or resizing it with learned potentials", "slab": {"atoms": 32, "thickness_A": 11.8, "surface_cell": {"a": 4.17, "b": 11.78, "gamma": 90.0}}}, "ground_state": {"method": "r²SCAN", "program": "dft", "energy_above_hull_meV_per_atom": 0, "magnetic_order": "none"}, "run_times": {"this_property": ["The learned potential PET-OMat, first guess at the structure, which DFT may not use (8 atoms): 12 s on 4 vCPUs (Intel Xeon).", "The learned potential PET-OMat, screening and relaxations of candidate slabs, 3 runs (at most 112 atoms): from 28 s (1 face) to 5.5 min (12 faces) on 16 vCPUs (AMD EPYC), summing to 6.8 min.", "r²SCAN relaxation in a fixed cell, 3 runs (cell with vacuum): from 21 s (32 atoms, 45 k-points, 6 steps) to 37 s (32 atoms, 36 k-points, 6 steps) on 16 vCPUs, summing to 89 s.", "r²SCAN single point, 4 runs: from 28 s (32 atoms, 65 k-points, cell with vacuum) to 54 s (24 atoms, 91 k-points, cell with vacuum) on 16 vCPUs, summing to 2.6 min.", "r²SCAN single point, 2 runs (8 atoms): 42 s (1,456 k-points) and 64 s (1,430 k-points) on 4 vCPUs (Intel Xeon).", "Together these used 3.0 vCPU-hours.", "These runs were for 3 cuts of its faces together."]}}